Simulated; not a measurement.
{"material": "amorphous Si₂N₂O", "defect": "Pt in place of Si", "method": "These results are calculated by density functional theory, in the hybrid HSE06 unless a key names another functional. The film is modelled by 6 periodic cells, with no surface, which were chosen from 32 for a low energy, a wide gap and few dangling bonds. First the learned potential PET-MAD-S 1.6 quenched 1 from the melt at about 60 K/ps, with springs to keep hot anions from pairing; learned NEP potentials quenched 5 from the melt at about 4 K/ps and a chosen density, with springs against gas molecules, and the learned PET-MAD-S 1.6 annealed those. r²SCAN then aged each by keeping whichever of over 100 local disturbances lowered it, and r²SCAN+rVV10 relaxed it to zero stress. Plain r²SCAN then relaxed its atoms once more. Each site is a random Si atom of a cell. The film only relaxes about the defect, and isn't melted or annealed with it, so an impurity that was there during growth may be bonded otherwise. Our plane-wave PAW DFT code relaxed each charge at fixed volume and spin, first in r²SCAN (500 eV) from distorted starts and from the neighbouring charges' structures, and then in HSE06 (450 eV) from the best of those, at the k-point (¼, ¼, ¼), with Γ too for the band edges. Spin–orbit coupling and zero-point motion are left out. Charged cells have Kumagai and Oba's correction, and vertical levels that of Gake et al., both in our own code, with the film's dielectric constants from perturbation theory in r²SCAN, at Γ in one to three of its cells.", "known_error": "In our tests, mostly on vacancies, H and main-group guests in oxides and nitrides, a site's thermodynamic level in HSE06 moved by 0.05 eV in VASP at the same structures (root mean square), by 0.2 in a cell four times as large, and by 0.2 with 60% more starts, which moved a mean of six sites by 0.1. Most hardly moved, and a few by 1 eV or more. Those starts moved HSE06's vertical levels by 0.4 eV, and formation energies in both HSE06 and r²SCAN by 0.2, apart from two sites in Si₃N₄. Where we compared them, HSE06's gaps of such cells lay from about 1.5 eV under measured ones (SiO₂ and AlN) to about 1 over (Nb₂O₅), so whether a level near an edge is in a real film's gap isn't settled.", "check_against_measurements": "We found no measured level of an identified defect in an amorphous nitride. In HSE06, eleven vertical levels in amorphous oxides were 0.9 eV from measured absorption, photoemission and detrapping energies (root mean square), which misses our bar of 0.6, though an absorption also has the attraction that these leave out. The error in a change was 1.2 eV, against 2.1 for predicting none. HSE06's thermodynamic levels in two silicate glasses failed against redox potentials in melts: under 80% of pairs were in order, and changes were worse than predicting none. A melt compensates each charge and these cells don't, and the errors follow the defect's charge, by about 1 eV for each unit.", "definitions": "A level is the Fermi level at which two relaxed charges are equal in energy, whatever barrier lies between them. A vertical level keeps the atoms of its first charge, and has no attraction between electron and hole. Each method's edges are its own highest filled and lowest empty levels of the same cell with nothing added. They can be tail states, and they and the film's own traps can lie on the miscoordinated atoms that a fast quench leaves. U is the level at which a charge gains an electron less that at which it loses one. It is given only at sites where every carrier is on or beside the defect, and the spin on the Pt changes in both steps with no bond between anions made or broken, so its mean needn't be the difference of the mean levels. A carrier counts as spread if under about half of it lies in a sphere of 15 atoms' volume. So small a cell can't hold a shallow, hydrogen-like state. A state with no unpaired electron is spin-restricted. Each method has its own state of each charge, which is the lowest that it found, except that one with a spread carrier has to be 0.7 eV lower to count, and one with a carrier trapped elsewhere 0.5 eV. Charges that weren't tried can be lower, as the film itself can trap further carriers. A bond is any contact within 0.45 Å of the covalent radii's sum that no third atom bridges at over 80°. Formation energies have the Fermi level at the method's own valence edge, and exchange atoms with fcc Pt and Si. They leave out what the glass itself gained, where undoing the defect shows a gain. If the Pt held all the change, its formal valence would be the charge plus 4.", "charges_tried": ["+1", "0", "−1", "−2"], "charges_left_out_as_too_large_for_the_cell": ["−3", "−4"], "sites": 6, "levels": [{"charges": "+1/0", "above_valence_edge_in_hse06_ev": {"mean": 0.59, "standard_deviation": 0.38, "sites": 6}, "below_conduction_edge_in_hse06_ev": {"mean": 4.09, "standard_deviation": 0.49, "sites": 6}, "above_valence_edge_by_site_in_hse06_ev": [0.24, 0.4, 0.41, 1.26, 0.42, 0.8], "above_valence_edge_where_all_carriers_are_on_or_beside_the_defect_in_hse06_ev": {"mean": 0.64, "standard_deviation": 0.55, "sites": 3}, "above_valence_edge_in_r2scan_ev": {"mean": 0.07, "standard_deviation": 0.34, "sites": 6}, "notes_on_hse06": ["At 3 of the 6 sites a carrier lies mainly on the film's atoms beyond the defect's first neighbours at charge +1, in a trap that the film has anyway or that the defect made.", "At 2 of the 6 sites the spin changes on the atoms beside the Pt, and hardly on the Pt itself."]}, {"charges": "0/−1", "above_valence_edge_in_hse06_ev": {"mean": 1.71, "standard_deviation": 0.28, "sites": 6}, "below_conduction_edge_in_hse06_ev": {"mean": 2.97, "standard_deviation": 0.16, "sites": 6}, "above_valence_edge_by_site_in_hse06_ev": [1.99, 1.74, 1.24, 1.94, 1.54, 1.83], "above_valence_edge_in_r2scan_ev": {"mean": 1.13, "standard_deviation": 0.25, "sites": 6}}, {"charges": "−1/−2", "above_valence_edge_in_hse06_ev": {"mean": 2.6, "standard_deviation": 0.43, "sites": 6}, "below_conduction_edge_in_hse06_ev": {"mean": 2.09, "standard_deviation": 0.35, "sites": 6}, "above_valence_edge_by_site_in_hse06_ev": [2.94, 3.17, 2.14, 2.66, 2.58, 2.09], "above_valence_edge_in_r2scan_ev": {"mean": 2.0, "standard_deviation": 0.41, "sites": 6}}], "vertical_levels": [{"from_charge": "+1", "to_charge": "0", "above_valence_edge_in_hse06_ev": {"mean": 1.67, "standard_deviation": 1.0, "sites": 3}, "below_conduction_edge_in_hse06_ev": {"mean": 3.18, "standard_deviation": 1.09, "sites": 3}, "above_valence_edge_by_site_in_hse06_ev": [1.07, 1.11, null, 2.82, null, null], "notes_on_hse06": ["At 3 of the 6 sites there is no value, as a carrier lay away from the defect, the orbital nearest the gap wasn't the defect's, the changed state wasn't found on it, or a calculation failed. The mean leaves such sites out."]}, {"from_charge": "0", "to_charge": "+1", "above_valence_edge_in_hse06_ev": {"mean": -0.26, "standard_deviation": 0.17, "sites": 3}, "below_conduction_edge_in_hse06_ev": {"mean": 5.06, "standard_deviation": 0.45, "sites": 3}, "above_valence_edge_by_site_in_hse06_ev": [-0.43, -0.27, null, null, null, -0.09], "notes_on_hse06": ["At 3 of the 6 sites it lies within the valence band.", "At 3 of the 6 sites there is no value, as a carrier lay away from the defect, the orbital nearest the gap wasn't the defect's, the changed state wasn't found on it, or a calculation failed. The mean leaves such sites out."]}, {"from_charge": "0", "to_charge": "−1", "above_valence_edge_in_hse06_ev": {"mean": 2.91, "standard_deviation": 0.47, "sites": 6}, "below_conduction_edge_in_hse06_ev": {"mean": 1.78, "standard_deviation": 0.27, "sites": 6}, "above_valence_edge_by_site_in_hse06_ev": [3.42, 2.89, 2.26, 3.47, 2.61, 2.8]}, {"from_charge": "−1", "to_charge": "0", "above_valence_edge_in_hse06_ev": {"mean": 0.68, "standard_deviation": 0.24, "sites": 6}, "below_conduction_edge_in_hse06_ev": {"mean": 4.01, "standard_deviation": 0.22, "sites": 6}, "above_valence_edge_by_site_in_hse06_ev": [0.92, 0.88, 0.34, 0.64, 0.45, 0.82]}, {"from_charge": "−1", "to_charge": "−2", "above_valence_edge_in_hse06_ev": {"mean": 3.9, "standard_deviation": 0.31, "sites": 6}, "below_conduction_edge_in_hse06_ev": {"mean": 0.79, "standard_deviation": 0.18, "sites": 6}, "above_valence_edge_by_site_in_hse06_ev": [4.42, 3.95, 3.5, 3.72, 3.76, 4.03]}, {"from_charge": "−2", "to_charge": "−1", "above_valence_edge_in_hse06_ev": {"mean": 1.44, "standard_deviation": 0.65, "sites": 5}, "below_conduction_edge_in_hse06_ev": {"mean": 3.15, "standard_deviation": 0.56, "sites": 5}, "above_valence_edge_by_site_in_hse06_ev": [null, 2.39, 0.78, 1.67, 1.51, 0.88], "notes_on_hse06": ["At 1 of the 6 sites there is no value, as a carrier lay away from the defect, the orbital nearest the gap wasn't the defect's, the changed state wasn't found on it, or a calculation failed. The mean leaves such sites out."]}], "u_by_charge_in_hse06_ev": {"0": {"mean": 1.34, "sites": 1}, "−1": {"mean": 0.88, "standard_deviation": 0.39, "sites": 6}}, "states_in_hse06": [{"charge": "+1", "sites_by_where_its_carriers_lie": {"on or beside the defect": 3, "some trapped elsewhere in the film": 3}, "sites_where_it_is_the_lowest_of_the_charges_tried_somewhere_in_the_gap": 6, "sites_by_unpaired_electrons": {"1": 6}, "sites_by_element_with_most_spin": {"N": 6}, "sites_with_a_new_bond_between_anions": {"N–N": 1}, "the_guests_spin_and_bonds_are_of": "the 3 of these sites with no carrier elsewhere", "spin_on_the_added_Pt_where_the_state_has_unpaired_electrons": {"mean": 0.17, "standard_deviation": 0.11, "sites": 3}, "bonds_of_the_added_Pt": {"N": {"mean_number": 4.0, "mean_length_angstrom": 2.03}, "O": {"mean_number": 0.3, "mean_length_angstrom": 2.0}}, "formation_energy_in_r2scan_ev": {"mean": 7.42, "standard_deviation": 1.28, "sites": 6}}, {"charge": "0", "sites_by_where_its_carriers_lie": {"on or beside the defect": 6}, "sites_where_it_is_the_lowest_of_the_charges_tried_somewhere_in_the_gap": 6, "sites_by_unpaired_electrons": {"0": 6}, "sites_with_a_new_bond_between_anions": {"N–N": 1}, "bonds_of_the_added_Pt": {"N": {"mean_number": 3.7, "mean_length_angstrom": 2.04}, "O": {"mean_number": 1.0, "mean_length_angstrom": 2.05}, "Si": {"mean_number": 0.2, "mean_length_angstrom": 2.2}}, "formation_energy_in_r2scan_ev": {"mean": 7.5, "standard_deviation": 1.17, "sites": 6}}, {"charge": "−1", "sites_by_where_its_carriers_lie": {"on or beside the defect": 6}, "sites_where_it_is_the_lowest_of_the_charges_tried_somewhere_in_the_gap": 6, "sites_by_unpaired_electrons": {"1": 6}, "sites_by_element_with_most_spin": {"Pt": 6}, "sites_with_a_new_bond_between_anions": {"N–N": 1}, "spin_on_the_added_Pt_where_the_state_has_unpaired_electrons": {"mean": 0.54, "standard_deviation": 0.04, "sites": 6}, "bonds_of_the_added_Pt": {"N": {"mean_number": 3.7, "mean_length_angstrom": 2.08}, "O": {"mean_number": 0.7, "mean_length_angstrom": 2.09}, "Si": {"mean_number": 0.2, "mean_length_angstrom": 2.27}}, "formation_energy_in_r2scan_ev": {"mean": 8.63, "standard_deviation": 1.0, "sites": 6}}, {"charge": "−2", "sites_by_where_its_carriers_lie": {"on or beside the defect": 6}, "sites_where_it_is_the_lowest_of_the_charges_tried_somewhere_in_the_gap": 6, "sites_by_unpaired_electrons": {"0": 6}, "sites_with_a_new_bond_between_anions": {"N–N": 1}, "bonds_of_the_added_Pt": {"N": {"mean_number": 3.0, "mean_length_angstrom": 2.05}, "O": {"mean_number": 0.5, "mean_length_angstrom": 1.98}, "Si": {"mean_number": 0.3, "mean_length_angstrom": 2.27}}, "formation_energy_in_r2scan_ev": {"mean": 10.63, "standard_deviation": 0.86, "sites": 6}}], "film": {"cells": 6, "atoms_in_a_cell": {"N": 44, "O": 22, "Si": 44}, "atoms_of_all_its_cells_by_number_of_bonds_in_r2scan": {"N": {"2": 3, "3": 257, "4": 4}, "O": {"2": 128, "3": 4}, "Si": {"4": 259, "5": 5}}, "density_in_r2scan_rvv10_g_per_cm3": 2.84, "static_dielectric_constant_in_r2scan": 6.31, "electronic_dielectric_constant_in_r2scan": 3.33, "gap_in_hse06_ev": 4.68, "gap_in_r2scan_ev": 3.73, "cells_found_to_trap_one_hole_stably_with_nothing_added_in_hse06": "6 of 6", "level_of_that_hole_above_valence_edge_in_hse06_ev": {"mean": 0.44, "standard_deviation": 0.3, "sites": 6}, "cells_found_to_trap_one_electron_stably_with_nothing_added_in_hse06": "6 of 6", "level_of_that_electron_above_valence_edge_in_hse06_ev": {"mean": 3.75, "standard_deviation": 0.5, "sites": 6}}, "run_times": ["a batch of r²SCAN relaxations in our DFT code, 124 runs (110 atoms): 11 to 835 s each on 16 vCPUs (AMD EPYC).", "a batch of r²SCAN single points in our DFT code, 6 runs (110 atoms): 8 to 13 s each on 16 vCPUs (AMD EPYC).", "a batch of HSE06 relaxations in our DFT code, 36 runs (110 atoms): 48 to 2,028 s each on 16 vCPUs (AMD EPYC).", "a batch of HSE06 single points in our DFT code, 12 runs (110 atoms): 23 to 3,826 s each on 16 vCPUs (AMD EPYC)."]}